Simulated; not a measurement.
{"formula": "NaSbO2F2", "space_group": "P2_1/c", "property": "relaxed structure and formation energy", "method": {"name": "r²SCAN", "program": "dft", "known_error": "On oxides and halides in our tests, it missed measured formation enthalpies by 0.07 eV per atom and volumes by 1% on average. Its competing phases and elements may have used any of our builds. Put on one zero, their energies agreed within 0.13 meV per atom in nine of ten, but about one magnetic run in fifty ended in another state."}, "notes": ["A learned potential took the relaxation's first steps, and DFT finished it. No distortion of lower symmetry was looked for, except any that an order of spins or orbitals brings, so the crystal may be unstable against one.", "The values with spin–orbit coupling rest on a further run, with no atom moved. All the others leave it out.", "The hull is built from a list of measured and predicted phases of these elements, in the same method. Most of those were relaxed by a learned potential and then loosely by DFT, which in a few left the potential's cell as it was.", "A label such as O1 counts that element's sites, in the structure's order.", "The formation energy is relative to bcc Na, rhombohedral Sb, O₂ molecules and F₂ molecules.", "Our list of phases has no other structure of this formula, so none was compared.", "The gap in r²SCAN is typically 20 to 30% too narrow, by our tests."], "structure": {"cell": {"a": 7.775, "b": 5.433, "c": 7.288, "beta": 100.28}, "sites": [["Na", "4e", 0.1558, 0.2256, 0.3777], ["Sb", "4e", 0.348, 0.7345, 0.203], ["O", "4e", 0.3237, 0.6308, 0.9449], ["O", "4e", 0.438, 0.083, 0.8009], ["F", "4e", 0.1184, 0.5677, 0.1909], ["F", "4e", 0.1966, 0.0172, 0.1146]], "relaxed_in": "r²SCAN", "before_relaxation": {"source": "a guess, made by putting other elements into another crystal's structure, and relaxing or resizing it with learned potentials", "space_group": "P2_1/c", "cell": {"a": 7.817, "b": 5.431, "c": 7.264, "beta": 100.45}, "sites": [["Na", "4e", 0.1555, 0.2255, 0.3708], ["Sb", "4e", 0.3495, 0.7352, 0.202], ["O", "4e", 0.3247, 0.6249, 0.9437], ["O", "4e", 0.4364, 0.084, 0.8031], ["F", "4e", 0.1186, 0.5727, 0.1904], ["F", "4e", 0.1998, 0.0195, 0.1102]]}}, "values": {"formation_energy_eV_per_atom": -2.265, "energy_above_hull_meV_per_atom": 0, "cohesive_energy_eV_per_atom": 4.11, "band_gap_eV": 3.4, "gap_is_direct": false, "least_direct_gap_eV": 3.42, "density_g_per_cm3": 4.71, "volume_Å3_per_atom": 12.62, "magnetic_order": "none", "formation_energy_with_spin_orbit_eV_per_atom": -2.258, "band_gap_with_spin_orbit_eV": 3.41, "least_direct_gap_with_spin_orbit_eV": 3.42, "dimensions_of_bonding": 3, "is_polar": false, "nearest_neighbours_Å": {"Sb–O": 1.94, "Sb–F": 1.97, "Na–F": 2.2}, "neighbours": {"Na": "5 F (4 at 2.20 to 2.30 and 1 at 2.84 Å) and 2 O at 2.34 and 2.58 Å [1 more F at 3.17 Å]", "Sb": "4 O (2 at 1.94 and 2 at 1.95 Å) and 2 F at 1.97 and 1.99 Å [SbO₄F₂ octahedron, angles 82 to 102°]", "O1": "2 Sb at 1.94 and 1.95 Å (139° apart) and 1 Na at 2.34 Å", "O2": "2 Sb at 1.94 and 1.95 Å (134° apart) and 1 Na at 2.58 Å", "F1": "1 Sb at 1.99 Å and 3 Na (1 at 2.27, 1 at 2.29 and 1 at 2.84 Å)", "F2": "1 Sb at 1.97 Å and 2 Na at 2.20 and 2.30 Å"}, "shortest_distances_of_other_pairs_Å": {"Na–Sb": 3.41, "Sb–Sb": 3.59, "Na–Na": 3.65}, "lowest_mixture_of_other_formulas": [{"formula": "NaSbO3", "space_group": "R-3", "share_of_atoms": 0.556, "formation_energy_eV_per_atom": -1.789, "structure_is_from": "the Materials Project"}, {"formula": "NaSbF6", "space_group": "R-3", "share_of_atoms": 0.444, "formation_energy_eV_per_atom": -2.73, "structure_is_by_analogy": true}], "energy_above_that_mixture_meV_per_atom": -58}, "notes_on_the_results": {"notes": ["Through its 2 O and 5 F, Na shares edges with 3 Na and 3 Sb, and corners with 2 Na and 3 Sb. Through its 4 O and 2 F, Sb shares edges with 3 Na, and corners with 3 Na and 4 Sb (Sb–O–Sb 134 to 139°).", "The relaxed crystal is itself among the listed phases, one built by analogy with a form of NaNbO₂F₂.", "No moments survive from a start with parallel spins.", "The band gap is indirect, from a point near k = (0.2, 0, −0.2) to Γ. At their nearest, the two edges' k-points lie 0.22 Å⁻¹ apart. The least direct gap lies at Γ. Here k is in the reciprocal axes of the conventional cell."]}, "run_times": {"relaxation_and_ground_state": ["The learned potential PET-MAD, first guess at the structure, which DFT may not use (24 atoms): 16 s on 4 vCPUs (AMD EPYC).", "r²SCAN single point, 2 runs (24 atoms): 11 s (36 k-points, spin-polarised) and 14 s (120 k-points) on 16 vCPUs (Intel Xeon).", "r²SCAN single point (24 atoms, 24 k-points): 6 s on 4 vCPUs (AMD EPYC).", "r²SCAN relaxation (24 atoms, 36 k-points, 6 steps): 8 s on 16 vCPUs (AMD EPYC).", "r²SCAN single point with band energies, 2 runs (24 atoms, 36 k-points): 6 s (bands at 31 k-points) and 15 s (bands at 92 k-points) on 16 vCPUs (Intel Xeon).", "r²SCAN+SOC single point with band energies (24 atoms, 24 k-points, bands at 14 k-points): 20 s on 16 vCPUs (Intel Xeon).", "Together these used 21 vCPU-minutes."]}}